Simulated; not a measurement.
{"formula": "Tl3Sn2TaS6", "space_group": "C2/m", "property": "effective masses", "method": {"name": "r²SCAN+rVV10 without spin–orbit coupling or phonons, as the bare bands' conductivity masses, averaged over each edge's carriers at 300 K", "program": "The DFT code and BoltzTraP2 26.3.1", "known_error": "In our tests against HSE06 with spin–orbit coupling, r²SCAN's mean masses were 8% off for the electrons of 12 semiconductors and 13% off for the holes of nine, which were mostly too light."}, "notes": ["A carrier's mass is the harmonic mean over directions.", "The distance to the next band is the least at one k-point, among the states within 0.1 eV of the edge.", "Spin–orbit coupling on its heavy atoms can change the masses markedly.", "Coordinates of k are in the reciprocal axes of the conventional cell.", "The remaining notes are on the crystal's structure and ground state.", "Without spin–orbit coupling, a narrow gap in r²SCAN+rVV10 of a compound of Sb, Te, Hg or Tl can be too wide as well as too narrow.", "With spin–orbit coupling a gap in r²SCAN+rVV10 is usually too narrow, so it needn't be nearer the real one than the gap without."], "structure": {"cell": {"a": 6.945, "b": 11.868, "c": 7.482, "beta": 107.31}, "sites": [["Tl", "2a", 0, 0, 0], ["Tl", "4g", 0, 0.328, 0], ["Sn", "4h", 0, 0.1667, 0.5], ["Ta", "2d", 0, 0.5, 0.5], ["S", "4i", 0.2734, 0, 0.7044], ["S", "8j", 0.2123, 0.3513, 0.6927]], "relaxed_in": "r²SCAN+rVV10", "starting_structure": "a calculated one from the Alexandria database"}, "values": {"electron_mass_mₑ": 1.0, "electron_masses_by_direction_mₑ": {"along a": 0.68, "along b": 0.75, "normal to the ab plane": 4.8}, "electron_density_of_states_mass_mₑ": 3.1, "effective_density_of_conduction_states_at_300_K_per_cm3": 1.4e+20, "conduction_bottom_at": "zone-boundary point k = (0.5, 0.5, −0.5)", "distance_to_the_next_conduction_band_eV": 0.08, "hole_mass_mₑ": 0.21, "hole_masses_by_direction_mₑ": {"along b": 0.12, "at 6° from a": 0.2, "at 6° from the normal to the ab plane": 0.91}, "hole_density_of_states_mass_mₑ": 0.46, "effective_density_of_valence_states_at_300_K_per_cm3": 7.9e+18, "valence_top_at": "zone-boundary point k = (0.5, 0.5, 0)", "distance_to_the_next_valence_band_eV": 1.11}, "ground_state": {"method": "r²SCAN+rVV10", "program": "dft", "energy_above_hull_meV_per_atom": 9, "magnetic_order": "none"}, "run_times": {"this_property": ["r²SCAN+rVV10 single point with band energies, 6 runs (12 atoms, 84 k-points): from 8 s (bands at 55 k-points) to 26 s (bands at 320 k-points) on 16 vCPUs, summing to 99 s.", "BoltzTraP2, band interpolation and Boltzmann transport (12 atoms, 4 bands, 735 irreducible k-points): 16 s on 4 vCPUs (AMD EPYC).", "Together these used 27 vCPU-minutes."]}}